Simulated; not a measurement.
{"formula": "NiCr3(PO4)6", "space_group": "P1", "property": "electric field gradients and quadrupole couplings", "method": {"name": "r²SCAN+U (U = 2.4 eV on Ni and 1 eV on Cr)", "program": "our DFT code", "known_error": "In our tests on 74 crystals, none a known magnet or with a U, 83 quadrupole couplings lay typically 10% from the measured ones, but small ones can be far off, and in four salts with nearly degenerate d orbitals Fe's Mössbauer splittings were mostly 1.6 to 3 times too large."}, "notes": ["The gradients are for atoms at rest. Vzz is the tensor's principal value of largest size. A coupling is the size of eQVzz/h, for the isotope's tabulated quadrupole moment Q (Stone, IAEA, INDC(NDS)-0833, 2021). A site's number counts its element's sites in the structure's order.", "The gradient at Ni is less sure than the known error says. In our repeats of gradients over 0.3 × 10²¹ V/m² that passed our other checks, our DFT code's and VASP's sizes differed by over a quarter at 17 of 48 sites of Ni and 12 of 44 of Ir, against 4% of all others.", "The gradients are those of the magnetic state, whose order, uneven filling of the orbitals or slight distortion can give a site a gradient or an asymmetry that the structure's symmetry forbids. Where it makes a site's atoms differ, the largest is given. An NQR line leaves out the hyperfine field of that order, which would split it.", "The remaining notes are on the crystal's structure and ground state.", "r²SCAN+U can choose the wrong magnetic order, or give one to a crystal that really has none.", "With a U, an order of the d orbitals can distort a crystal far more than it really does."], "caution": "Some of these results are doubtful; see the notes after them.", "values": {"sites": {"Ni": {"Vzz_1e21_V_per_m2": -0.37, "asymmetry": 0.43, "isotope": "61Ni", "quadrupole_coupling_size_MHz": 1.46, "highest_NQR_line_MHz": 0.754}, "Cr1": {"Vzz_1e21_V_per_m2": 4.25, "asymmetry": 0.09, "isotope": "53Cr", "quadrupole_coupling_size_MHz": 15.4, "highest_NQR_line_MHz": 7.71}, "Cr2": {"Vzz_1e21_V_per_m2": 3.81, "asymmetry": 0.52, "isotope": "53Cr", "quadrupole_coupling_size_MHz": 13.8, "highest_NQR_line_MHz": 7.22}, "Cr3": {"Vzz_1e21_V_per_m2": -5.53, "asymmetry": 0.73, "isotope": "53Cr", "quadrupole_coupling_size_MHz": 20.0, "highest_NQR_line_MHz": 10.9}, "P1": {"Vzz_1e21_V_per_m2": 1.56, "asymmetry": 0.51}, "P2": {"Vzz_1e21_V_per_m2": -2.44, "asymmetry": 0.99}, "P3": {"Vzz_1e21_V_per_m2": 2.25, "asymmetry": 0.71}, "P4": {"Vzz_1e21_V_per_m2": -2.26, "asymmetry": 0.67}, "P5": {"Vzz_1e21_V_per_m2": 0.93, "asymmetry": 0.45}, "P6": {"Vzz_1e21_V_per_m2": -2.65, "asymmetry": 0.92}, "O1": {"Vzz_1e21_V_per_m2": 8.96, "asymmetry": 0.15, "Vzz_axis": "at 14° to its shortest bond (to P)", "isotope": "17O", "quadrupole_coupling_size_MHz": 5.55, "highest_NQR_line_MHz": 1.66}, "O2": {"Vzz_1e21_V_per_m2": 10.8, "asymmetry": 0.8, "Vzz_axis": "at 29° to its shortest bond (to P)", "isotope": "17O", "quadrupole_coupling_size_MHz": 6.67, "highest_NQR_line_MHz": 1.82}, "O3": {"Vzz_1e21_V_per_m2": 10.2, "asymmetry": 0.28, "Vzz_axis": "towards a neighbouring P", "isotope": "17O", "quadrupole_coupling_size_MHz": 6.31, "highest_NQR_line_MHz": 1.86}, "O4": {"Vzz_1e21_V_per_m2": 10.1, "asymmetry": 0.72, "Vzz_axis": "at 24° to its shortest bond (to P)", "isotope": "17O", "quadrupole_coupling_size_MHz": 6.24, "highest_NQR_line_MHz": 1.73}, "O5": {"Vzz_1e21_V_per_m2": 10.6, "asymmetry": 0.78, "Vzz_axis": "at 31° to its shortest bond (to P)", "isotope": "17O", "quadrupole_coupling_size_MHz": 6.58, "highest_NQR_line_MHz": 1.8}, "O6": {"Vzz_1e21_V_per_m2": 10.1, "asymmetry": 0.57, "Vzz_axis": "at 16° to its shortest bond (to P)", "isotope": "17O", "quadrupole_coupling_size_MHz": 6.27, "highest_NQR_line_MHz": 1.78}, "O7": {"Vzz_1e21_V_per_m2": 8.62, "asymmetry": 0.05, "Vzz_axis": "at 14° to its shortest bond (to P)", "isotope": "17O", "quadrupole_coupling_size_MHz": 5.33, "highest_NQR_line_MHz": 1.6}, "O8": {"Vzz_1e21_V_per_m2": 9.45, "asymmetry": 0.37, "Vzz_axis": "towards a neighbouring P", "isotope": "17O", "quadrupole_coupling_size_MHz": 5.85, "highest_NQR_line_MHz": 1.71}, "O9": {"Vzz_1e21_V_per_m2": 8.85, "asymmetry": 0.28, "Vzz_axis": "towards a neighbouring P", "isotope": "17O", "quadrupole_coupling_size_MHz": 5.48, "highest_NQR_line_MHz": 1.62}, "O10": {"Vzz_1e21_V_per_m2": 9.2, "asymmetry": 0.04, "Vzz_axis": "at 16° to its shortest bond (to P)", "isotope": "17O", "quadrupole_coupling_size_MHz": 5.69, "highest_NQR_line_MHz": 1.71}, "O11": {"Vzz_1e21_V_per_m2": 8.91, "asymmetry": 0.17, "Vzz_axis": "at 14° to its shortest bond (to P)", "isotope": "17O", "quadrupole_coupling_size_MHz": 5.51, "highest_NQR_line_MHz": 1.64}, "O12": {"Vzz_1e21_V_per_m2": 9.1, "asymmetry": 0.37, "Vzz_axis": "at 13° to its shortest bond (to P)", "isotope": "17O", "quadrupole_coupling_size_MHz": 5.63, "highest_NQR_line_MHz": 1.65}, "O13": {"Vzz_1e21_V_per_m2": 9.97, "asymmetry": 0.22, "Vzz_axis": "at 14° to its shortest bond (to P)", "isotope": "17O", "quadrupole_coupling_size_MHz": 6.17, "highest_NQR_line_MHz": 1.83}, "O14": {"Vzz_1e21_V_per_m2": 9.29, "asymmetry": 0.47, "Vzz_axis": "towards a neighbouring P", "isotope": "17O", "quadrupole_coupling_size_MHz": 5.75, "highest_NQR_line_MHz": 1.66}, "O15": {"Vzz_1e21_V_per_m2": 9.34, "asymmetry": 0.32, "Vzz_axis": "at 14° to its shortest bond (to P)", "isotope": "17O", "quadrupole_coupling_size_MHz": 5.78, "highest_NQR_line_MHz": 1.7}, "O16": {"Vzz_1e21_V_per_m2": 8.62, "asymmetry": 0.16, "Vzz_axis": "at 14° to its shortest bond (to P)", "isotope": "17O", "quadrupole_coupling_size_MHz": 5.34, "highest_NQR_line_MHz": 1.59}, "O17": {"Vzz_1e21_V_per_m2": 9.38, "asymmetry": 0.19, "Vzz_axis": "towards a neighbouring P", "isotope": "17O", "quadrupole_coupling_size_MHz": 5.81, "highest_NQR_line_MHz": 1.73}, "O18": {"Vzz_1e21_V_per_m2": 10.2, "asymmetry": 0.65, "Vzz_axis": "at 25° to its shortest bond (to P)", "isotope": "17O", "quadrupole_coupling_size_MHz": 6.31, "highest_NQR_line_MHz": 1.77}, "O19": {"Vzz_1e21_V_per_m2": 10.9, "asymmetry": 0.91, "Vzz_axis": "at 34° to its shortest bond (to P)", "isotope": "17O", "quadrupole_coupling_size_MHz": 6.78, "highest_NQR_line_MHz": 1.82}, "O20": {"Vzz_1e21_V_per_m2": 9.6, "asymmetry": 0.34, "Vzz_axis": "towards a neighbouring P", "isotope": "17O", "quadrupole_coupling_size_MHz": 5.95, "highest_NQR_line_MHz": 1.74}, "O21": {"Vzz_1e21_V_per_m2": 10.3, "asymmetry": 0.64, "Vzz_axis": "at 24° to its shortest bond (to P)", "isotope": "17O", "quadrupole_coupling_size_MHz": 6.39, "highest_NQR_line_MHz": 1.79}, "O22": {"Vzz_1e21_V_per_m2": 9.38, "asymmetry": 0.33, "Vzz_axis": "at 16° to its shortest bond (to P)", "isotope": "17O", "quadrupole_coupling_size_MHz": 5.81, "highest_NQR_line_MHz": 1.71}, "O23": {"Vzz_1e21_V_per_m2": 9.52, "asymmetry": 0.14, "Vzz_axis": "at 13° to its shortest bond (to P)", "isotope": "17O", "quadrupole_coupling_size_MHz": 5.89, "highest_NQR_line_MHz": 1.76}, "O24": {"Vzz_1e21_V_per_m2": 10.3, "asymmetry": 0.43, "Vzz_axis": "towards a neighbouring P", "isotope": "17O", "quadrupole_coupling_size_MHz": 6.36, "highest_NQR_line_MHz": 1.85}}}, "structure": {"cell": {"a": 8.146, "b": 8.156, "c": 8.529, "alpha": 61.63, "beta": 61.58, "gamma": 60.09}, "sites": [["Ni", "1a", 0, 0, 0], ["Cr", "1a", 0.2194, 0.2121, 0.3529], ["Cr", "1a", 0.4905, 0.494, 0.5196], ["Cr", "1a", 0.7118, 0.7061, 0.874], ["P", "1a", 0.1051, 0.8209, 0.6929], ["P", "1a", 0.3216, 0.6056, 0.1839], ["P", "1a", 0.382, 0.1021, 0.6925], ["P", "1a", 0.6077, 0.8856, 0.1866], ["P", "1a", 0.8233, 0.3785, 0.6916], ["P", "1a", 0.8872, 0.3214, 0.1851], ["O", "1a", 0.0927, 0.2423, 0.2111], ["O", "1a", 0.1348, 0.8279, 0.8531], ["O", "1a", 0.1643, 0.9751, 0.5067], ["O", "1a", 0.1754, 0.8172, 0.1534], ["O", "1a", 0.1801, 0.1401, 0.8464], ["O", "1a", 0.2471, 0.4574, 0.2015], ["O", "1a", 0.2515, 0.6138, 0.6732], ["O", "1a", 0.3521, 0.1598, 0.5041], ["O", "1a", 0.3548, 0.5401, 0.3715], ["O", "1a", 0.4597, 0.0951, 0.1979], ["O", "1a", 0.4625, 0.2477, 0.6721], ["O", "1a", 0.5273, 0.5762, 0.032], ["O", "1a", 0.5326, 0.8922, 0.7279], ["O", "1a", 0.5398, 0.733, 0.3732], ["O", "1a", 0.5844, 0.8659, 0.0282], ["O", "1a", 0.6173, 0.4576, 0.6722], ["O", "1a", 0.7296, 0.3592, 0.369], ["O", "1a", 0.8166, 0.856, 0.1611], ["O", "1a", 0.8269, 0.1823, 0.853], ["O", "1a", 0.8398, 0.532, 0.7331], ["O", "1a", 0.8593, 0.1666, 0.1596], ["O", "1a", 0.8813, 0.5173, 0.0259], ["O", "1a", 0.8951, 0.8394, 0.7269], ["O", "1a", 0.9823, 0.3536, 0.5059]], "relaxed_in": "r²SCAN+U (U = 2.4 eV on Ni and 1 eV on Cr)", "starting_structure": "a calculated one from the Alexandria database"}, "ground_state": {"method": "r²SCAN+U", "program": "our DFT code", "energy_above_hull_meV_per_atom": 123, "magnetic_order": "ferromagnetic"}, "notes_on_the_results": {"notes": ["By Löwdin's projections, O19's p orbital along the axis of Vzz holds 1.50 electrons, and the two across it 1.74 each on average; O2's p orbital along the axis of Vzz holds 1.51 electrons, and the two across it 1.75 each on average; O5's p orbital along the axis of Vzz holds 1.51 electrons, and the two across it 1.74 each on average. These counts move charge from anions to cations, so they compare only between sites with like neighbours, and to about 0.03 electron. In our tests such counts followed large changes of a gradient, but not always those of about 10%.", "At Ni, Cr1, Cr2, Cr3, P1, P2, P3, P4, P5 and P6, a coarser mesh of k-points may change the gradient by up to a quarter, or by 0.04 × 10²¹ V/m² where it is small.", "Where the asymmetry is near 1, Vzz's sign and axis say little.", "The remaining notes are on the crystal's structure and ground state.", "The crystal's relaxation began in space group R3 with 34 atoms in the primitive cell, and didn't keep that symmetry.", "The electrons with a U may settle in several states, and this is the lowest that a search found in this cell.", "The crystal comes out as a metal with its U, which suits insulators: a U favours moments, and an order of charges or orbitals that would open a gap can be missed."]}, "run_times": {"this_property": ["Our DFT code, r²SCAN+U single point with electric field gradients, 2 runs (34 atoms, spin-polarised): 3.8 min (5×5×5 k-mesh) and 7.8 min (294 k-points) on 16 vCPUs (AMD EPYC).", "Our DFT code, r²SCAN+U single point (34 atoms, 6×6×6 k-mesh, spin-polarised): 8.2 min on 16 vCPUs (AMD EPYC).", "Together these used 5.3 vCPU-hours."]}}